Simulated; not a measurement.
{"formula": "RbZrP2Se7", "space_group": "C2", "property": "orbital make-up of the electronic states", "method": {"name": "r²SCAN+rVV10, with Löwdin's projections of the states", "program": "our DFT code", "known_error": "In our tests on 61 crystals, our DFT code and VASP agreed within 0.05 eV on a centre and 1 point on a share nine times in ten, but another choice of orbitals often changes a share by 10 to 60% of itself, and typically moves a centre by 0.1 eV, or by 0.3 for an early metal's d and 0.7 for a metal's p."}, "notes": ["Our DFT code projects the states on free atoms' orbitals, made orthogonal by Löwdin's method, and our own script averages over energy, so counts and shares are approximate.", "A shell's centre is the mean energy of the middle 80% of its filled states, over all its element's atoms, and its marks are the means around their 10% and 90% points. Its count includes its share of the bonds, so a formally empty shell has one too.", "Energies are from the Fermi level, and states are counted down to −17 eV. A shell may have gaps between its marks, so its centre is a mean and needn't be a level. Weight in a distant band can pull a mark far out, and the centre too.", "Densities of states are of both spins, and are converged to about 5%, except beside narrow peaks and in dips. Those at the Fermi level are averaged over about 0.1 eV, so beside a steep edge they take in its tail.", "The empty d shell of Rb isn't projected on, though those of Ca, Sr and Ba are. So the other atoms' figures take in part of that weight, and can read up to about a fifth higher than they would beside one of those three.", "The rest of the states lies in shells that aren't named, such as most elements' outer s, or in no orbital, as between the atoms. Most metals' empty p shells aren't projected on, so their neighbours' counts and shares take in part of that weight.", "These states are calculated without spin–orbit coupling, which would split Rb 4p and Se 4p."], "caution": "The crystal's structure or ground state is in some doubt; see the notes after the results.", "values": {"filled_shells": {"Rb 4p": {"electrons_per_atom": 6.0, "centre_eV": -12.11, "lower_mark_eV": -12.2, "upper_mark_eV": -12.1}, "Zr 4d": {"electrons_per_atom": 2.7, "centre_eV": -3.46, "lower_mark_eV": null, "upper_mark_eV": -0.5}, "P 3p": {"electrons_per_atom": 2.9, "centre_eV": null, "lower_mark_eV": null, "upper_mark_eV": -4.9}, "Se 4p": {"electrons_per_atom": 4.4, "centre_eV": -3.67, "lower_mark_eV": -7.0, "upper_mark_eV": -2.0}}, "states_at_the_fermi_level_per_eV_per_atom": 0.092, "mean_states_per_eV_per_atom_in_ranges_from_the_fermi_level": {"−1.5 to 0 eV": 0.061, "−0.3 to 0 eV": 0.2, "0 to 0.3 eV": 0.25, "0 to 1.5 eV": 0.45}, "shares_at_the_fermi_level_percent": {"Se 4p": 42, "Zr 4d": 32, "P 3p": 4, "the rest": 23}, "states_at_the_fermi_level_per_eV_per_atom_of_its_element": {"Zr 4d": 0.32, "P 3p": 0.019, "Se 4p": 0.061}}, "structure": {"cell": {"a": 9.366, "b": 10.244, "c": 6.683, "beta": 99.49}, "sites": [["Rb", "2a", 0, 0, 0], ["Zr", "2b", 0, 0.621, 0.5], ["P", "4c", 0.1909, 0.2631, 0.5897], ["Se", "2b", 0, 0.1181, 0.5], ["Se", "4c", 0.1209, 0.4338, 0.7551], ["Se", "4c", 0.1504, 0.653, 0.1922], ["Se", "4c", 0.2083, 0.7875, 0.6842]], "relaxed_in": "r²SCAN+rVV10", "starting_structure": "a calculated one from the Open Quantum Materials Database"}, "ground_state": {"method": "r²SCAN+rVV10", "program": "our DFT code", "energy_above_hull_meV_per_atom": 74, "magnetic_order": "antiferromagnetic"}, "notes_on_the_results": {"notes": ["Part of P 3p lies far down, among the s bands, which pull its lower mark down to −14.3 eV, and can pull its centre too, which comes out at −7.74 eV, so neither is given as a value.", "Part of Zr 4d lies far down, among the s bands, which pull its lower mark down to −9.8 eV, so that isn't given as a value.", "Within 1.5 eV of the Fermi level the density of states, per eV and atom and averaged over about 0.1 eV, is highest (0.83) at +1.40 eV. Unaveraged, it is under 0.002, as in a gap or a very light band, from about −1.62 to −0.62 eV.", "The remaining notes are on the crystal's structure and ground state.", "Only some starts reach its moments, and DFT often gives such a metal moments that the real one lacks, so this one's may not be real.", "The ground state's bands, in r²SCAN+rVV10, touch or overlap only slightly, and that functional can close a real gap."]}, "run_times": {"this_property": ["Our DFT code, r²SCAN+rVV10 single point with density of states (22 atoms, 5×5×5 k-mesh, 8×8×8 k-mesh for the density of states, spin-polarised): 22 min on 16 vCPUs (Intel Xeon)."]}}